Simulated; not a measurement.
{"formula": "Sc3Rh2PdSn3", "space_group": "P-62m", "property": "plasma frequency and Fermi velocity", "method": {"name": "r²SCAN", "program": "The DFT code and BoltzTraP2 26.3.1", "known_error": "In our tests on 28 metals, its plasma frequencies missed the measured ones by 13% in the median and were mostly too high, most of all in the magnets Fe and FeSn, at 1.7 and 2.6 times the measured."}, "notes": ["BoltzTraP2 interpolated the bands from 4332 irreducible k-points. The sums over the Fermi surface are at 300 K, without spin–orbit coupling. The plasma frequency is Drude's, unscreened. All electrons are taken to have one mean free path λ, which isn't calculated. Correlations that make electrons heavier are left out."], "structure": {"cell": {"a": 7.578, "c": 3.407}, "sites": [["Sc", "3f", 0.3927, 0, 0], ["Rh", "2d", "1/3", "2/3", 0.5], ["Pd", "1a", 0, 0, 0], ["Sn", "3g", 0.7186, 0, 0.5]], "relaxed_in": "r²SCAN", "starting_structure": "a calculated one from the Open Quantum Materials Database"}, "values": {"plasma_frequency_eV": 2.97, "rms_fermi_velocity_1e5_m_per_s": 4.85, "resistivity_times_mean_free_path_1e-16_ohm_m2": 29.4, "lowest_plasma_frequency_eV": 1.8, "highest_plasma_frequency_eV": 4.46, "resistivity_times_mean_free_path_along_best_axis_1e-16_ohm_m2": 15.2, "resistivity_times_mean_free_path_along_worst_axis_1e-16_ohm_m2": 55.1}, "ground_state": {"method": "r²SCAN", "program": "dft", "energy_above_hull_meV_per_atom": 17, "magnetic_order": "none"}, "notes_on_the_results": {"notes": ["The plasma frequency is 1.80 eV in the ab plane and 4.46 along c, with a root mean square of 2.97. On their own k-mesh, these sums have 0.27 states per eV and atom at the Fermi level.", "The resistivity times λ is 55.1 × 10⁻¹⁶ Ω m² in the ab plane and 15.2 along c, with a harmonic mean of 29.4."]}, "run_times": {"this_property": ["r²SCAN single point with band energies, 2 runs (9 atoms, 324 k-points): 25 s (bands at 56 k-points) and 34 s (bands at 120 k-points) on 4 vCPUs (AMD EPYC).", "r²SCAN single point with band energies, 12 runs (9 atoms, 324 k-points): from 17 s (bands at 266 k-points) to 50 s (bands at 1,444 k-points) on 16 vCPUs (AMD EPYC), summing to 5.7 min.", "BoltzTraP2, band interpolation and Boltzmann transport, 5 runs (9 atoms, 5 bands): from 4 s (56 irreducible k-points) to 24 s (1,647 irreducible k-points) on 4 vCPUs (AMD EPYC), summing to 43 s.", "BoltzTraP2, band interpolation and Boltzmann transport (9 atoms, 5 bands, 4,332 irreducible k-points): 1.9 min on 32 vCPUs (Intel Xeon).", "Together these used 2.7 vCPU-hours."]}}